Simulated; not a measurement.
{"formula": "MgTiIrGa", "space_group": "F-43m", "property": "lattice thermal conductivity", "of": {"temperature_K": 300}, "method": {"name": "the phonons' Boltzmann equation with three-phonon, four-phonon and isotope scattering, and wave-like tunnelling between branches, on forces from r²SCAN", "program": "The DFT code, phono3py 4.13 and FourPhonon 1.3, with our own scripts for the force constants", "known_error": "In our test of r²SCAN near 300 K on 44 crystals that are bonded in three dimensions, it lay typically 13% above single crystals' measured values and 50% above polycrystals', and one in ten was off by a factor of 2."}, "notes": ["The crystal is taken as perfectly ordered, and any mixing of its elements on one kind of site, as in a solid solution, would usually lower the conductivity, and greatly if their masses differ widely.", "The conductivity is a mean over directions, for the perfect lattice as it is at 0 K, whether or not that survives to this temperature.", "The force constants were fitted to the forces in 84 randomly displaced supercells, with Born charges found by perturbation theory with r²SCAN.", "The strongest bonds set the cubic forces' share, which says little of a loosely held atom.", "The carriers' medians are weighted by the heat that each mode carries, and that of the free path needn't be the product of the other two. These medians follow whichever modes still carry the heat, so more scattering can raise them.", "Branches are counted from the lowest at each wavevector.", "The phonons' mesh has 3,375 wavevectors, and a listed mode's share of the heat is that of all its equivalent wavevectors together. The modes nearest Γ also stand for the longer waves that the mesh misses, so their shares, and those of the lowest frequencies, depend on the mesh.", "Tunnelling between branches is in the conductivity, and is left out of the shares of the heat and of the medians.", "Wavevectors q are in the reciprocal axes of the conventional cell.", "The values leave out spin–orbit coupling.", "The remaining notes are on the crystal's structure and ground state.", "In an intermetallic compound, boride, carbide or silicide of a transition metal, the gap in r²SCAN can be too wide as well as too narrow."], "structure": {"cell": {"a": 6.202}, "sites": [["Mg", "4a", 0, 0, 0], ["Ti", "4c", 0.25, 0.25, 0.25], ["Ir", "4b", 0.5, 0.5, 0.5], ["Ga", "4d", 0.75, 0.75, 0.75]], "relaxed_in": "r²SCAN", "starting_structure": "a calculated one from the Open Quantum Materials Database"}, "values": {"conductivity_W_per_m_K": 8.5, "isotopically_pure_conductivity_W_per_m_K": 8.6, "conductivity_in_100_nm_grains_W_per_m_K": 6.1, "frequency_below_which_heat_is_carried_in_100_nm_grains_cm-1": {"50%": 81, "90%": 166}, "percent_of_heat_by_the_lowest_three_branches_in_100_nm_grains": 84, "lattice_thermal_diffusivity_mm2_per_s": 3.3, "isochoric_heat_capacity_MJ_per_m3_K": 2.53, "heat_carriers": {"median_free_path_nm": 26, "median_speed_km_per_s": 2.5, "median_lifetime_ps": 10, "percent_of_heat_capacity_that_carries_half_the_heat": 2.7}, "frequency_below_which_heat_is_carried_cm-1": {"50%": 74, "90%": 139}, "percent_of_heat_by_frequency_cm-1": {"0 to 20": 4, "20 to 40": 16, "40 to 60": 14, "60 to 80": 23, "80 to 100": 21, "100 to 120": 7, "120 to 140": 4, "140 to 160": 2, "160 to 180": 2, "180 to 200": 2, "over 200": 5}, "percent_of_heat_by_branch": {"1": 38, "2": 24, "3": 26, "4": 2, "5": 3, "6": 2, "7 to 12": 6}, "modes_that_carry_the_most_heat": [{"branch": 3, "at": "q = (1/5, 1/15, 1/15)", "equivalent_wavevectors": 24, "frequency_cm-1": 61, "speed_km_per_s": 4.9, "lifetime_ps": 19, "percent_of_heat": 3.5}, {"branch": 3, "at": "q = (2/15, 0, 0)", "equivalent_wavevectors": 6, "frequency_cm-1": 32, "speed_km_per_s": 4.4, "lifetime_ps": 66, "percent_of_heat": 3.3}, {"branch": 3, "at": "q = (1/15, 1/15, 1/15)", "equivalent_wavevectors": 8, "frequency_cm-1": 36, "speed_km_per_s": 5.6, "lifetime_ps": 23, "percent_of_heat": 2.6}, {"branch": 1, "at": "q = (1/5, 1/15, 1/15)", "equivalent_wavevectors": 24, "frequency_cm-1": 30, "speed_km_per_s": 3.4, "lifetime_ps": 28, "percent_of_heat": 2.5}, {"branch": 3, "at": "q = (2/15, 2/15, 0)", "equivalent_wavevectors": 12, "frequency_cm-1": 54, "speed_km_per_s": 5.0, "lifetime_ps": 18, "percent_of_heat": 1.9}, {"branch": 1, "at": "q = (1/15, 1/15, 1/15)", "equivalent_wavevectors": 8, "frequency_cm-1": 15, "speed_km_per_s": 2.4, "lifetime_ps": 84, "percent_of_heat": 1.8}, {"branch": 2, "at": "q = (1/15, 1/15, 1/15)", "equivalent_wavevectors": 8, "frequency_cm-1": 15, "speed_km_per_s": 2.4, "lifetime_ps": 84, "percent_of_heat": 1.8}, {"branch": 1, "at": "q = (4/15, 2/15, 0)", "equivalent_wavevectors": 24, "frequency_cm-1": 36, "speed_km_per_s": 3.8, "lifetime_ps": 16, "percent_of_heat": 1.6}], "heat_capacity_weighted_anharmonic_linewidth_percent_of_frequency": 1.1, "cubic_forces_at_classical_thermal_displacements_percent_of_harmonic": 13, "four_phonon_percent_of_heat_carrying_phonons_scattering": 5, "tunnelling_percent_of_conductivity": 3}, "ground_state": {"method": "r²SCAN", "program": "dft", "energy_above_hull_meV_per_atom": 18, "magnetic_order": "none"}, "notes_on_the_results": {"notes": ["The conductivity would be 5% higher without four-phonon scattering, and 1% higher in the relaxation-time approximation.", "Our own correction for the longest sound waves, which phono3py's mesh samples poorly, gives 6% of the conductivity.", "The grains' walls are taken to scatter every phonon. The conductivity in grains includes 0.19 W/(m K) of tunnelling, which was calculated again with the walls' scattering added to the modes' widths.", "Tunnelling isn't calculated again for the mean values without four-phonon scattering and with one isotope of each element, but is held at 0.29 W/(m K).", "By the fitted force constants, the lowest optical mode at Γ is 154 cm⁻¹, with 44% of its kinetic energy on Ga, 39% on Ir and 13% on Mg; and the lowest mode of the waves that double the cell, at X, is 87 cm⁻¹, moving the atoms mostly across the wavevector, with 65% of its kinetic energy on Ir and 23% on Ga. A mode can be low because its atoms are heavy, so these shares needn't show which atom is held most loosely.", "A separate calculation of its harmonic spectrum, by frozen waves, found no imaginary mode at its own wavevectors."]}, "run_times": {"this_property": ["Drawing of randomly displaced supercells: 1 s on 4 vCPUs (AMD EPYC).", "r²SCAN single point, 84 runs: from 11 s (20 atoms, 16 k-points) to 36 s (32 atoms, 18 k-points) on 4 vCPUs (AMD EPYC), summing to 31 min.", "r²SCAN single point, 4 runs (32 atoms): from 13 s (24 k-points) to 22 s (36 k-points) on 16 vCPUs (AMD EPYC), summing to 66 s.", "r²SCAN DFPT permittivity and Born charges with their ground state (4 atoms, 7×7×7 k-mesh, further k-points of its own for the field's response): 14 s on 4 vCPUs (AMD EPYC).", "phono3py and FourPhonon, phonon Boltzmann transport with three-phonon scattering and randomly sampled four-phonon processes, after a fit of force constants to given forces (4 atoms, 3,375 three-phonon q-points): 70 s on 16 vCPUs (Intel Xeon).", "Together these used 2.7 vCPU-hours."]}}